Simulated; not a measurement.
{"formula": "PdS2O6F2", "space_group": "P-3", "property": "refractive index and optical absorption", "method": {"name": "r²SCAN+rVV10 by independent particles, moved to HSE06's gap, without excitons, local fields, phonons or spin–orbit coupling", "program": "dft", "known_error": "We have no test on magnets, and in our tests on 54 other crystals with direct gaps over 1.2 eV, it missed the refractive index measured below the gap by 3% on average."}, "notes": ["In a magnet one shift for all transitions is crude, and those within an ion's own shell, which colour many such crystals, are missing. Local fields would lower the index and the absorption most for light polarised perpendicular to its layers. In our tests on four layered semiconductors, that index less the one within the layers was 0.2 to 0.6 too high, so a large birefringence may be half the real one, and a small one many times too small or of the wrong sign.", "The onsets share the error of HSE06's gap. In our one test on a magnet of a 4d or 5d metal HSE06's gap was about 2 eV wider than the measured one, and in 44 magnetic insulators of 3d metals it missed by 0.7 eV on average.", "Coordinates of k are in the reciprocal axes of the conventional cell.", "The remaining notes are on the crystal's structure and ground state.", "Without a U, the gap in r²SCAN+rVV10 of a compound with moments on an open d shell can be several times too narrow.", "r²SCAN+rVV10 can choose the wrong magnetic order, or give one to a crystal that really has none."], "caution": "The crystal's structure or ground state is in some doubt; see the notes after the results.", "values": {"refractive_index_at_long_wavelengths": 1.64, "electronic_permittivity": 2.68, "refractive_index_at_589_nm": 1.66, "refractive_index_at_589_nm_by_polarisation": {"across c": 1.69, "along c": 1.6}, "birefringence_at_long_wavelengths": 0.083, "birefringence_at_589_nm": 0.092, "abbe_number": 37, "onset_of_direct_absorption_at_1_per_μm_eV": 4.28, "onset_above_band_gap_eV": 0.79, "onset_of_direct_absorption_at_10_per_μm_eV": 4.53, "direct_absorption_at_589_nm_per_μm": 0, "efficiency_of_an_ideal_solar_cell_0.5_μm_thick_by_direct_absorption_percent": 0.0}, "structure": {"cell": {"a": 4.985, "c": 6.909}, "sites": [["Pd", "1a", 0, 0, 0], ["S", "2d", "1/3", "2/3", 0.238], ["O", "6g", 0.0536, 0.3806, 0.189], ["F", "2d", "1/3", "2/3", 0.4635]], "relaxed_in": "r²SCAN+rVV10", "starting_structure": "a calculated one from the Alexandria database"}, "ground_state": {"method": "r²SCAN+rVV10", "program": "dft", "energy_above_hull_meV_per_atom": 0, "magnetic_order": "ferromagnetic", "kind_of_order_is_decided_in_this_method": false}, "notes_on_the_results": {"notes": ["Every transition is moved up by 1.71 eV, which makes the least direct gap 4.28 eV, as in HSE06. The band gap in HSE06 is 3.49 eV, and without a phonon or the flip of a spin nothing is absorbed between the two.", "The transition across r²SCAN+rVV10's least direct gap, at a point near k = (0.37, −0.2, 0.34), is forbidden or nearly so: its Kane energy 2|p|²/m is under 0.01 eV. No transition at that point up to 3.0 eV higher has a mean Kane energy of 1 eV.", "The polarisations' onsets lie close together: their spread, from where one reaches 1 per μm to where all do, is 0.05 eV.", "Up to 11 eV, the mean ε₂, smoothed, has 5 peaks, of which the lowest in energy and the most prominent are 0.99 at 4.6 eV, 1.7 at 5.5 eV, 1.5 at 7.3 eV and 0.70 at 8.2 eV.", "The remaining notes are on the crystal's structure and ground state.", "The magnetic order is undecided, since the lowest states are too close to rank with confidence."]}, "run_times": {"this_property": ["HSE06 single point with band energies (11 atoms, 48 k-points, bands at 4 k-points, spin-polarised): 25 s on 16 vCPUs (AMD EPYC).", "r²SCAN+rVV10 single point with independent-particle optics, 2 runs (11 atoms, 288 k-points, spin-polarised): 19 s (1 k-point for the optics, 23 empty bands) and 70 s (38 empty bands) on 16 vCPUs (AMD EPYC).", "Together these used 30 vCPU-minutes."]}}